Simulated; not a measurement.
{"material": "Bi(0001) on WO₂(100) (tugarinovite structure)", "family": "metal films on metallic oxides", "design": {"metal": "Bi(0001)", "substrate": "WO2(100)"}, "interface": "Bi(0001) on WO₂(100) (tugarinovite structure)", "metal_structure": "α-arsenic", "model": "A clean film on a clean face, at 0 K. It is strained to a common cell with at least six of its atoms to a layer, and never to a smaller one or a multiple of that, even where the two lattices match, so it usually meets the face at many different sites. The work of adhesion is the work to part them, or twice the metal's surface energy if that is less. The contact angle follows from it by the Young–Dupré equation.", "method": "r²SCAN+rVV10 with PAW at 450 eV, in the DFT code. The learned potential PET-MAD searched for the face's reconstruction and the film's placing, and DFT relaxed the lowest that it found, with the ceramic's lower half held and the film's outer layers rigid. There is no dipole correction. The metal's surface energy is for the film's own strain, by r²SCAN+rVV10, with its own PAW datasets and a smooth cutoff centred on 330 eV. The crystal was strained in the plane as the film is, and its planes' spacing was relaxed. A slab of eight such planes, with one cell in the plane and so no room to reconstruct, was relaxed, and counted from that crystal. With no strain that method gives 0.31 J/m², against 0.31 at 450 eV in the DFT code. Each material's crystal, the ceramic's surface energy and an insulator's band edges were calculated once beforehand, and aren't among this design's timed runs. The crystals and edges are from the DFT code, and a surface energy whose method isn't given above is from the DFT code.", "check_against_measurements": {"summary": "No measurement of wetting was found for these crystals, so the values are unchecked. On insulating oxides and halides, the same method's changes were 0.73 J/m² off, against 0.84 for predicting none.", "properties": {}}, "known_limit": "There is no Hubbard U, and no spin unless the metal is a magnet, so the oxide's metal ions at the cut face may be poorly described.", "warnings": ["There is no spin–orbit coupling, which weakens the bonds of metallic bismuth, and lowers the conduction edge of a compound of lead or bismuth."], "caution": "Some of these results are doubtful; see the notes after them.", "work_of_adhesion_J_per_m2": 0.46, "work_to_part_J_per_m2": 0.6, "work_to_part_before_sides_relax_J_per_m2": 0.79, "work_to_part_by_PET_MAD_J_per_m2": 0.46, "given_back_as_sides_relax_J_per_m2": {"film": 0.09, "ceramic": 0.11}, "contact_angle_degrees": 0, "metal_surface_energy_J_per_m2": 0.23, "ceramic_surface_energy_mean_of_both_faces_J_per_m2": 1.91, "first_layer_above_highest_ceramic_atom_angstrom": 2.32, "first_layer_to_nearest_ceramic_atom": {"Bi–O": {"least_angstrom": 2.8, "mean_angstrom": 3.02, "film_atoms": 7, "film_atoms_near_the_least": 5, "near_means_within_angstrom": 0.35}, "Bi–W": {"least_angstrom": 3.05, "mean_angstrom": 3.22, "film_atoms": 7, "film_atoms_near_the_least": 6, "near_means_within_angstrom": 0.35}}, "in_the_top_angstrom_of_a_cell_of_the_bare_face": "2 O and 2 W", "area_angstrom2": 110.9, "film_principal_strains": [-0.0535, -0.0542], "angle_as_laid_between_film_shortest_in_plane_bond_and_face_shortest_repeat_degrees": 10.9, "k_mesh": [3, 3, 1], "crystals": ["WO₂ is indexed in P21/c, with a = 5.550 Å, b = 4.898 Å, c = 5.660 Å, β = 120.7°, as DFT relaxed it. It started from the Crystallography Open Database's entry 1548686, which PET-MAD relaxed first.", "Bi is indexed in R-3m, with a = 4.521 Å, c = 12.034 Å, as DFT relaxed it. It started from the Crystallography Open Database's entry 9009658, which PET-MAD relaxed first."], "structure_relaxed_by_PET_MAD": {"cell_angstrom": [[9.797, 5.66, 0.0], [-9.797, 5.66, 0.0], [0.0, 0.0, 32.286]], "elements": ["O", "O", "O", "O", "O", "O", "O", "O", "W", "W", "W", "W", "W", "W", "W", "W", "O", "O", "O", "O", "O", "O", "O", "O", "O", "O", "O", "O", "O", "O", "O", "O", "W", "W", "W", "W", "W", "W", "W", "W", "O", "O", "O", "O", "O", "O", "O", "O", "O", "O", "O", "O", "O", "O", "O", "O", "W", "W", "W", "W", "W", "W", "W", "W", "O", "O", "O", "O", "O", "O", "O", "O", "O", "O", "O", "O", "O", "O", "O", "O", "W", "W", "W", "W", "W", "W", "W", "W", "O", "O", "O", "O", "O", "O", "O", "O", "Bi", "Bi", "Bi", "Bi", "Bi", "Bi", "Bi", "Bi", "Bi", "Bi", "Bi", "Bi", "Bi", "Bi", "Bi", "Bi", "Bi", "Bi", "Bi", "Bi", "Bi", "Bi", "Bi", "Bi", "Bi", "Bi", "Bi", "Bi", "Bi", "Bi", "Bi", "Bi", "Bi", "Bi", "Bi", "Bi", "Bi", "Bi", "Bi", "Bi", "Bi", "Bi"], "positions_angstrom": [[8.463, 4.989, 5.501], [3.564, 4.989, 5.501], [-6.232, 4.989, 5.501], [-1.334, 4.989, 5.501], [-1.116, 7.819, 5.5], [-6.015, 7.819, 5.5], [3.782, 7.819, 5.5], [-1.116, 2.159, 5.5], [-0.146, 6.212, 6.256], [-5.044, 6.212, 6.256], [4.753, 6.212, 6.256], [-0.146, 0.552, 6.256], [-2.304, 9.043, 6.255], [2.594, 3.383, 6.255], [2.594, 9.043, 6.255], [-2.304, 3.383, 6.255], [-3.549, 7.511, 6.683], [1.35, 1.851, 6.683], [1.35, 7.511, 6.683], [6.248, 7.511, 6.683], [5.997, 4.68, 6.681], [1.099, 4.68, 6.681], [1.099, 10.34, 6.681], [-3.8, 4.68, 6.681], [-1.368, 9.509, 7.868], [3.531, 3.849, 7.868], [-6.266, 3.849, 7.868], [-1.368, 3.849, 7.868], [-1.082, 6.678, 7.869], [-5.981, 6.678, 7.869], [3.816, 6.678, 7.869], [-1.082, 1.018, 7.869], [-2.514, 7.92, 8.403], [2.384, 2.26, 8.403], [2.384, 7.92, 8.403], [-2.514, 2.26, 8.403], [4.963, 5.09, 8.404], [0.064, 5.09, 8.404], [0.064, 10.75, 8.404], [-4.834, 5.09, 8.404], [5.867, 3.421, 9.163], [0.968, 3.421, 9.163], [0.968, 9.081, 9.163], [-3.93, 3.421, 9.163], [-3.418, 6.251, 9.163], [-8.316, 6.251, 9.163], [1.481, 6.251, 9.163], [6.379, 6.251, 9.163], [-1.492, 7.926, 10.214], [3.398, 2.253, 10.194], [3.407, 7.917, 10.216], [-1.495, 2.254, 10.2], [-0.942, 10.735, 10.198], [3.941, 5.088, 10.204], [-5.845, 5.08, 10.203], [-0.953, 5.094, 10.209], [-0.046, 9.059, 11.003], [4.825, 3.396, 10.968], [-4.946, 3.393, 11.009], [-0.067, 3.397, 10.989], [-2.378, 6.236, 11.007], [-7.291, 6.223, 10.969], [2.514, 6.228, 11.005], [7.406, 6.223, 10.954], [-3.835, 7.466, 11.492], [1.061, 1.806, 11.498], [1.062, 7.457, 11.521], [5.96, 7.456, 11.511], [6.284, 4.622, 11.477], [1.386, 4.628, 11.509], [1.41, 10.28, 11.5], [-3.494, 4.632, 11.52], [-1.352, 6.648, 12.705], [-6.251, 6.642, 12.614], [3.559, 6.6, 12.708], [-1.348, 0.944, 12.619], [-1.053, 9.471, 12.738], [3.794, 3.784, 12.689], [-5.945, 3.806, 12.703], [-1.097, 3.794, 12.68], [7.216, 5.092, 13.113], [2.298, 5.086, 13.188], [-7.445, 5.122, 13.175], [-2.576, 5.119, 13.212], [-4.779, 7.925, 13.15], [0.102, 2.248, 13.171], [0.172, 7.953, 13.207], [5.059, 7.92, 13.208], [-3.526, 9.152, 13.793], [1.335, 3.481, 13.831], [1.473, 9.171, 13.833], [-3.494, 3.504, 13.855], [-3.858, 6.344, 13.83], [1.077, 0.654, 13.799], [1.088, 6.342, 13.868], [6.051, 6.322, 13.869], [-5.269, 13.644, 16.201], [0.2, 8.653, 16.291], [-0.973, 12.895, 16.024], [7.677, 11.216, 16.24], [3.404, 12.02, 15.954], [2.156, 16.105, 16.379], [-3.684, 9.566, 16.586], [-3.26, 12.213, 17.946], [-7.531, 12.939, 18.014], [0.961, 11.239, 17.616], [-0.3, 15.184, 17.864], [5.205, 10.432, 17.748], [3.724, 14.275, 18.116], [-1.886, 7.851, 18.261], [-5.584, 11.155, 21.162], [0.014, 6.304, 21.162], [-1.385, 10.347, 21.162], [-2.785, 14.39, 21.162], [2.814, 9.538, 21.162], [1.414, 13.581, 21.162], [5.613, 12.772, 21.162], [-5.117, 13.581, 22.775], [0.481, 8.73, 22.775], [-0.919, 12.772, 22.775], [7.479, 11.155, 22.775], [3.28, 11.964, 22.775], [1.88, 16.007, 22.775], [-3.718, 9.538, 22.775], [-3.251, 11.964, 25.173], [-7.45, 12.772, 25.173], [0.948, 11.155, 25.173], [-0.452, 15.198, 25.173], [5.146, 10.347, 25.173], [3.747, 14.39, 25.173], [-1.852, 7.921, 25.173], [-5.584, 11.155, 26.786], [0.014, 6.304, 26.786], [-1.385, 10.347, 26.786], [-2.785, 14.39, 26.786], [2.814, 9.538, 26.786], [1.414, 13.581, 26.786], [5.613, 12.772, 26.786]]}, "structure_relaxed_by_DFT": {"cell_angstrom": [[9.797, 5.66, 0.0], [-9.797, 5.66, 0.0], [0.0, 0.0, 32.286]], "elements": ["O", "O", "O", "O", "O", "O", "O", "O", "W", "W", "W", "W", "W", "W", "W", "W", "O", "O", "O", "O", "O", "O", "O", "O", "O", "O", "O", "O", "O", "O", "O", "O", "W", "W", "W", "W", "W", "W", "W", "W", "O", "O", "O", "O", "O", "O", "O", "O", "O", "O", "O", "O", "O", "O", "O", "O", "W", "W", "W", "W", "W", "W", "W", "W", "O", "O", "O", "O", "O", "O", "O", "O", "O", "O", "O", "O", "O", "O", "O", "O", "W", "W", "W", "W", "W", "W", "W", "W", "O", "O", "O", "O", "O", "O", "O", "O", "Bi", "Bi", "Bi", "Bi", "Bi", "Bi", "Bi", "Bi", "Bi", "Bi", "Bi", "Bi", "Bi", "Bi", "Bi", "Bi", "Bi", "Bi", "Bi", "Bi", "Bi", "Bi", "Bi", "Bi", "Bi", "Bi", "Bi", "Bi", "Bi", "Bi", "Bi", "Bi", "Bi", "Bi", "Bi", "Bi", "Bi", "Bi", "Bi", "Bi", "Bi", "Bi"], "positions_angstrom": [[8.463, 4.989, 5.501], [3.564, 4.989, 5.501], [-6.232, 4.989, 5.501], [-1.334, 4.989, 5.501], [-1.116, 7.819, 5.5], [-6.015, 7.819, 5.5], [3.782, 7.819, 5.5], [-1.116, 2.159, 5.5], [-0.146, 6.212, 6.256], [-5.044, 6.212, 6.256], [4.753, 6.212, 6.256], [-0.146, 0.552, 6.256], [-2.304, 9.043, 6.255], [2.594, 3.383, 6.255], [2.594, 9.043, 6.255], [-2.304, 3.383, 6.255], [-3.549, 7.511, 6.683], [1.35, 1.851, 6.683], [1.35, 7.511, 6.683], [6.248, 7.511, 6.683], [5.997, 4.68, 6.681], [1.099, 4.68, 6.681], [1.099, 10.34, 6.681], [-3.8, 4.68, 6.681], [-1.368, 9.509, 7.868], [3.531, 3.849, 7.868], [-6.266, 3.849, 7.868], [-1.368, 3.849, 7.868], [-1.082, 6.678, 7.869], [-5.981, 6.678, 7.869], [3.816, 6.678, 7.869], [-1.082, 1.018, 7.869], [-2.514, 7.92, 8.403], [2.384, 2.26, 8.403], [2.384, 7.92, 8.403], [-2.514, 2.26, 8.403], [4.963, 5.09, 8.404], [0.064, 5.09, 8.404], [0.064, 10.75, 8.404], [-4.834, 5.09, 8.404], [5.867, 3.421, 9.163], [0.968, 3.421, 9.163], [0.968, 9.081, 9.163], [-3.93, 3.421, 9.163], [-3.418, 6.251, 9.163], [-8.316, 6.251, 9.163], [1.481, 6.251, 9.163], [6.379, 6.251, 9.163], [-1.491, 7.938, 10.215], [3.4, 2.268, 10.203], [3.411, 7.93, 10.221], [-1.494, 2.267, 10.207], [-0.949, 10.752, 10.207], [3.943, 5.1, 10.216], [-5.849, 5.091, 10.207], [-0.953, 5.104, 10.217], [-0.034, 9.074, 10.999], [4.831, 3.406, 10.976], [-4.936, 3.408, 11.002], [-0.056, 3.41, 10.987], [-2.385, 6.245, 10.996], [-7.295, 6.226, 10.972], [2.509, 6.241, 11.0], [7.401, 6.234, 10.966], [-3.844, 7.463, 11.492], [1.058, 1.804, 11.492], [1.065, 7.461, 11.513], [5.965, 7.464, 11.507], [6.286, 4.626, 11.493], [1.389, 4.636, 11.509], [1.404, 10.286, 11.481], [-3.494, 4.636, 11.503], [-1.372, 6.691, 12.671], [-6.272, 6.678, 12.595], [3.536, 6.656, 12.684], [-1.372, 0.995, 12.619], [-1.035, 9.515, 12.695], [3.815, 3.829, 12.674], [-5.928, 3.852, 12.67], [-1.072, 3.841, 12.662], [7.237, 5.102, 13.124], [2.317, 5.101, 13.175], [-7.426, 5.122, 13.183], [-2.558, 5.121, 13.187], [-4.786, 7.933, 13.146], [0.108, 2.259, 13.157], [0.151, 7.952, 13.188], [5.047, 7.931, 13.193], [-3.485, 9.106, 13.792], [1.371, 3.448, 13.834], [1.503, 9.11, 13.793], [-3.462, 3.461, 13.834], [-3.889, 6.289, 13.797], [1.038, 0.614, 13.784], [1.046, 6.299, 13.844], [6.016, 6.294, 13.86], [-5.331, 13.704, 16.186], [0.199, 8.802, 16.255], [-1.039, 12.894, 15.994], [7.726, 11.33, 16.195], [3.477, 12.12, 15.729], [2.163, 16.107, 16.356], [-3.762, 9.643, 16.542], [-3.316, 12.265, 17.919], [-7.602, 12.968, 17.963], [1.073, 11.404, 17.515], [-0.328, 15.212, 17.804], [5.194, 10.555, 17.619], [3.716, 14.341, 18.167], [-1.904, 7.983, 18.191], [-5.579, 11.16, 20.711], [0.019, 6.309, 20.711], [-1.38, 10.352, 20.711], [-2.78, 14.394, 20.711], [2.819, 9.543, 20.711], [1.419, 13.586, 20.711], [5.618, 12.777, 20.711], [-5.112, 13.586, 22.324], [0.486, 8.734, 22.324], [-0.914, 12.777, 22.324], [7.484, 11.16, 22.324], [3.285, 11.969, 22.324], [1.886, 16.012, 22.324], [-3.713, 9.543, 22.324], [-3.246, 11.969, 24.722], [-7.445, 12.777, 24.722], [0.952, 11.16, 24.722], [-0.447, 15.203, 24.722], [5.151, 10.352, 24.722], [3.752, 14.394, 24.722], [-1.847, 7.926, 24.722], [-5.579, 11.16, 26.335], [0.019, 6.309, 26.335], [-1.38, 10.352, 26.335], [-2.78, 14.394, 26.335], [2.819, 9.543, 26.335], [1.419, 13.586, 26.335], [5.618, 12.777, 26.335]]}, "work_of_adhesion_is_capped": "The calculated work to part is larger than the metal's own work of cohesion, so the work of adhesion is the latter. The work to part is the interface's, and a margin of under about 0.1 J/m² doesn't settle which would break first.", "notes_on_the_results": {"warnings": ["To fit the cell, the film's area is reduced by over 5%. The metal's surface energy is that strained film's. The comparison with measurements used unstrained ones, so it doesn't test this one.", "The work to part, the contact angle and any cap on the work of adhesion are the strained film's too. A thick film or a drop would shed the strain, and its values would need a less strained cell."]}, "run_times": ["search of a film's placings with PET-MAD (138 atoms): 148 s on 16 vCPUs (AMD EPYC).", "r²SCAN+rVV10 relaxation of a slab, 5 runs (42 to 138 atoms): 51 to 797 s each on 16 vCPUs (AMD EPYC).", "r²SCAN+rVV10 relaxation of a metal's crystal and slab, 2 runs (2 to 8 atoms): 14 to 35 s each on 16 vCPUs (AMD EPYC)."]}